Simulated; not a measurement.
{"material": "amorphous SiO₂/largely crystalline HfO₂ with an oxide layer of 50% Ba and 50% Te", "family": "dipole layers between amorphous silica and largely crystalline hafnia", "design": {"dopant": "Te", "codopant": "Ba", "share": 50}, "added_cations_1e14_per_cm2": {"Ba": 3.63, "Te": 3.63}, "method": "Learned potentials made this structure. NEP89 quenched the two films, and PET-MAD relaxed them, and then, with every mass set to 25 u, melted the middle of the stack at 5000 K, held it at 3200 K for 4.5 ps, cooled it to 1400 K in 9 ps and then to 100 K, and relaxed it. r²SCAN at 500 eV (PAW, Γ point, dipole correction) then relaxed it for up to 12 steps, towards 0.12 eV/Å. Atoms tagged 0 stayed where the potentials put them, and those tagged 2 moved as one body. The undoped stacks' and crystalline oxides' values were calculated beforehand in the DFT code, with the same PAW files. A threshold shift is the vacuum step of a blank, which is the same stack with a layer of HfO₂, less this stack's.", "check_against_measurements": "This method missed its check: for six elements, differences between mean shifts were 0.32 V off, where 0.25 was allowed and predicting no change gives 0.44. That supports a large change's direction, and not its size. The other quantities are unchecked. No measured shift was compared for Ba. No measured shift was compared for Te.", "limits": "There is no silicon channel, gate metal or fixed charge, and the layer was put at the interface by hand. The potentials have no explicit long-range electrostatics. PET-MAD's energies favour large dipoles more than r²SCAN's do, so it probably exaggerates differences between layers. The slab's free faces can set its gap. The melt's height is fixed by an assumed volume for each oxide, which the added thickness mostly repeats.", "note": "This is one small glass. Its step scatters from glass to glass by 0.6 to 1.2 V, depending on the layer, so only the mean of many is a prediction. A state's shares are as the DFT code divides it among the atoms, and another division would give other shares.", "zero_of_the_shifts": "The blank only adds HfO₂ to HfO₂, which should shift nothing, yet its vacuum step lies 0.26 ± 0.05 V from that of the stack with no layer, for an unknown cause. So the zero of these shifts is unsure by about that much, and those from the blank were mostly more negative than the measured ones.", "threshold_shift_of_all_cells_V": {"mean": -1.042, "standard_error": 0.08, "cells": 127, "mean_from_the_stack_with_no_layer": -0.766}, "r2SCAN": {"vacuum_step_hafnia_less_silica_eV": -0.544, "slab_gap_eV": 3.426, "highest_filled_state_shares": {"O": 0.82, "Si": 0.01, "Hf": 0.03, "Te": 0.12, "Ba": 0.02}, "lowest_empty_state_shares": {"O": 0.44, "Si": 0.04, "Hf": 0.01, "Te": 0.49, "Ba": 0.03}, "threshold_shift_V": -0.825, "largest_force_left_eV_per_angstrom": 0.165, "dopants": {"Ba": {"effective_coordination_number": 5.37, "oxygen_bond_angstrom": 2.665, "share_of_its_oxygens_on_Si": 0.26, "share_of_its_oxygens_on_Hf": 0.53}, "Te": {"effective_coordination_number": 3.17, "oxygen_bond_angstrom": 1.892, "share_of_its_oxygens_on_Si": 0.31, "share_of_its_oxygens_on_Hf": 0.38}}, "Si_O_Si_bridges": 45, "oxygens_on_one_Si": 6, "O_O_bonds": 0}, "structure_from_the_learned_potentials": {"cell_angstrom": [10.5, 10.5, 30.0], "elements": "O O Si O O O O Si Si O O Si O O O Si O O Si Si Si O O Si O O O Si O O Si Si O O O O O Si Si O O O Si Si O O Si O O Si O O O O O O O O O Si O Si Si O O O O Si Si O O Si Hf O O O Hf Hf O O O Hf O Hf O Hf Hf O O Hf Hf O O O O Hf O O O O Hf Hf O Hf Hf O O O O O O O O O Hf Hf Hf Hf O O O O O Hf O O Hf O O O O Hf O O O Hf Hf O O O Hf O O O O O O O Te O Ba Te O Te Te Ba O Ba O O O Ba O O", "tags": "10001011101011000110110111110011001110110101000100010101111001010000100011221212111121222222212221121212211211221112122212211111111212221122122111111111111111111111", "positions_angstrom": [[9.464, 4.907, 12.1], [0.514, 7.755, 8.072], [7.578, 5.099, 6.11], [5.448, 2.96, 7.465], [10.038, 10.264, 11.066], [6.96, 9.418, 5.893], [9.411, 7.661, 11.748], [6.582, 1.767, 12.042], [2.64, 0.558, 9.49], [1.35, 4.02, 5.526], [0.365, 3.19, 18.2], [0.034, 3.964, 6.51], [1.254, 1.326, 9.777], [3.068, 7.33, 19.094], [3.249, 5.728, 5.756], [6.077, 6.374, 8.364], [7.47, 6.648, 5.537], [9.918, 6.082, 9.825], [10.181, 1.096, 10.115], [3.808, 7.034, 6.52], [4.365, 3.576, 11.42], [5.055, 2.14, 11.745], [5.039, 7.69, 5.692], [9.215, 3.272, 12.217], [1.184, 6.411, 11.819], [7.884, 9.119, 10.037], [7.054, 0.902, 10.75], [5.484, 6.079, 11.432], [6.71, 7.757, 7.797], [0.316, 5.029, 7.702], [6.673, 10.191, 9.737], [3.989, 9.33, 11.222], [4.504, 6.445, 7.894], [2.979, 3.756, 7.597], [9.819, 2.678, 13.562], [3.166, 0.219, 11.008], [6.567, 1.091, 13.499], [4.164, 3.02, 8.422], [10.107, 6.23, 11.425], [8.042, 9.593, 12.628], [4.05, 3.232, 5.274], [2.032, 6.162, 9.404], [5.555, 2.891, 5.858], [8.873, 9.121, 11.33], [9.461, 0.794, 8.704], [3.743, 1.508, 8.83], [9.966, 0.881, 7.175], [5.276, 9.443, 10.215], [0.534, 10.145, 6.862], [2.902, 4.169, 6.006], [2.411, 9.718, 8.602], [6.169, 6.305, 9.979], [6.595, 4.036, 5.346], [2.912, 3.589, 12.003], [0.008, 2.388, 6.898], [7.607, 3.034, 12.152], [3.876, 6.214, 11.358], [5.55, 4.588, 12.002], [2.795, 8.315, 10.816], [0.559, 6.25, 8.713], [9.084, 4.483, 5.945], [5.387, 8.074, 13.642], [1.488, 8.949, 7.516], [4.468, 3.811, 9.784], [8.576, 0.774, 6.365], [6.12, 1.372, 5.683], [6.996, 5.216, 7.646], [7.029, 0.372, 6.619], [2.46, 6.734, 10.86], [2.605, 8.134, 6.63], [6.599, 0.377, 8.244], [6.583, 7.89, 6.173], [1.85, 1.962, 19.293], [2.996, 9.019, 21.067], [6.503, 5.546, 24.718], [1.584, 0.298, 22.912], [4.367, 3.798, 20.553], [2.695, 9.045, 23.194], [8.238, 8.998, 21.096], [9.361, 3.796, 22.714], [5.492, 2.114, 20.72], [1.86, 5.707, 19.304], [1.513, 5.52, 17.221], [9.478, 3.77, 20.6], [4.061, 2.048, 24.683], [1.745, 9.049, 19.416], [0.109, 0.294, 24.3], [4.114, 0.298, 22.718], [9.31, 2.047, 24.674], [2.698, 2.047, 23.203], [7.945, 5.545, 23.191], [9.308, 5.55, 24.67], [6.505, 9.041, 24.719], [2.99, 2.024, 21.037], [1.252, 2.046, 24.726], [5.36, 0.292, 24.303], [4.112, 3.795, 22.719], [0.601, 0.284, 19.122], [1.878, 0.187, 14.917], [6.831, 3.793, 22.912], [4.413, 7.34, 20.623], [5.358, 7.293, 24.297], [9.07, 9.012, 15.282], [5.359, 3.794, 24.304], [7.947, 2.045, 23.196], [8.202, 5.604, 21.033], [2.984, 5.607, 21.054], [1.582, 3.796, 22.913], [5.5, 5.546, 20.751], [8.482, 10.478, 19.003], [9.359, 7.294, 22.707], [6.831, 0.294, 22.909], [0.239, 5.377, 20.493], [4.881, 4.424, 15.431], [6.971, 2.142, 19.059], [0.106, 3.795, 24.302], [6.982, 9.062, 19.516], [2.695, 5.547, 23.197], [1.251, 5.548, 24.72], [9.363, 0.299, 22.712], [0.266, 2.2, 20.634], [4.109, 7.293, 22.713], [6.504, 2.042, 24.723], [4.484, 0.344, 20.617], [8.318, 7.325, 19.021], [2.844, 3.843, 19.148], [9.658, 0.305, 20.591], [8.24, 3.951, 19.063], [0.534, 7.371, 19.024], [0.245, 9.029, 20.868], [3.132, 0.238, 19.128], [0.106, 7.295, 24.294], [5.542, 9.077, 20.964], [1.578, 7.296, 22.902], [4.061, 9.043, 24.669], [7.945, 9.044, 23.189], [6.906, 5.581, 19.257], [8.216, 1.995, 20.907], [6.829, 7.295, 22.901], [1.253, 9.042, 24.719], [9.628, 7.274, 20.576], [9.31, 9.046, 24.664], [4.06, 5.548, 24.674], [2.102, 1.612, 17.179], [6.723, 5.867, 16.951], [7.534, 1.938, 17.201], [9.816, 2.46, 10.902], [4.634, 7.169, 14.767], [2.855, 10.5, 16.476], [6.103, 7.136, 12.513], [9.683, 7.098, 16.757], [4.893, 5.98, 16.367], [6.374, 8.944, 14.606], [0.828, 3.91, 16.492], [7.828, 10.175, 14.419], [7.331, 3.45, 15.232], [1.68, 9.226, 17.261], [9.854, 0.667, 16.889], [5.923, 0.256, 19.069], [5.804, 7.415, 19.063], [9.659, 4.598, 16.051], [1.694, 1.693, 12.872], [4.426, 9.08, 12.771], [5.715, 3.848, 18.894]]}, "structure_after_r2SCAN": {"cell_angstrom": [10.5, 10.5, 30.0], "elements": "O O Si O O O O Si Si O O Si O O O Si O O Si Si Si O O Si O O O Si O O Si Si O O O O O Si Si O O O Si Si O O Si O O Si O O O O O O O O O Si O Si Si O O O O Si Si O O Si Hf O O O Hf Hf O O O Hf O Hf O Hf Hf O O Hf Hf O O O O Hf O O O O Hf Hf O Hf Hf O O O O O O O O O Hf Hf Hf Hf O O O O O Hf O O Hf O O O O Hf O O O Hf Hf O O O Hf O O O O O O O Te O Ba Te O Te Te Ba O Ba O O O Ba O O", "tags": "10001011101011000110110111110011001110110101000100010101111001010000100011221212111121222222212221121212211211221112122212211111111212221122122111111111111111111111", "positions_angstrom": [[9.346, 4.84, 12.022], [0.514, 7.755, 8.072], [7.578, 5.099, 6.11], [5.448, 2.96, 7.465], [10.121, 10.125, 10.944], [6.96, 9.418, 5.893], [9.306, 7.625, 11.796], [6.359, 1.731, 12.06], [2.644, 0.554, 9.491], [1.35, 4.02, 5.526], [0.831, 3.651, 17.687], [0.034, 3.964, 6.51], [1.261, 1.346, 9.782], [3.516, 7.795, 18.726], [3.249, 5.728, 5.756], [6.077, 6.374, 8.364], [7.47, 6.648, 5.537], [9.895, 6.11, 9.812], [10.197, 1.021, 10.113], [3.808, 7.034, 6.52], [4.365, 3.77, 11.371], [4.872, 2.318, 11.873], [5.039, 7.69, 5.692], [9.142, 3.186, 12.224], [1.112, 6.367, 11.843], [7.792, 9.186, 10.163], [6.754, 0.989, 10.679], [5.543, 6.203, 11.408], [6.71, 7.757, 7.797], [0.316, 5.029, 7.702], [6.559, 10.188, 9.746], [3.913, 9.29, 11.227], [4.504, 6.445, 7.894], [2.979, 3.756, 7.597], [9.859, 2.727, 13.57], [3.175, 0.228, 11.002], [6.18, 0.778, 13.317], [4.164, 3.02, 8.422], [10.029, 6.204, 11.421], [8.302, 9.867, 12.7], [4.05, 3.232, 5.274], [2.013, 6.163, 9.441], [5.555, 2.891, 5.858], [8.869, 9.142, 11.388], [9.461, 0.794, 8.704], [3.743, 1.508, 8.83], [9.966, 0.881, 7.175], [5.172, 9.364, 10.155], [0.534, 10.145, 6.862], [2.902, 4.169, 6.006], [2.411, 9.718, 8.602], [6.24, 6.349, 9.961], [6.595, 4.036, 5.346], [2.883, 3.994, 11.833], [0.008, 2.388, 6.898], [7.541, 2.856, 12.314], [3.946, 6.408, 11.289], [5.603, 4.702, 11.947], [2.62, 8.35, 10.905], [0.559, 6.25, 8.713], [9.084, 4.483, 5.945], [5.436, 8.117, 13.629], [1.488, 8.949, 7.516], [4.539, 3.848, 9.737], [8.576, 0.774, 6.365], [6.12, 1.372, 5.683], [6.996, 5.216, 7.646], [7.029, 0.372, 6.619], [2.418, 6.731, 10.91], [2.605, 8.134, 6.63], [6.599, 0.377, 8.244], [6.583, 7.89, 6.173], [2.282, 2.416, 18.837], [3.455, 9.506, 20.672], [6.964, 6.016, 24.322], [2.046, 0.768, 22.516], [4.807, 4.242, 20.155], [3.156, 9.515, 22.798], [8.687, 9.464, 20.674], [9.822, 4.267, 22.318], [5.936, 2.552, 20.332], [2.316, 6.165, 18.93], [2.046, 5.983, 16.816], [9.906, 4.242, 20.22], [4.522, 2.518, 24.286], [2.181, 9.519, 19.04], [0.57, 0.765, 23.903], [4.576, 0.769, 22.322], [9.771, 2.518, 24.278], [3.159, 2.518, 22.807], [8.406, 6.016, 22.794], [9.769, 6.021, 24.274], [6.966, 9.511, 24.323], [3.423, 2.479, 20.612], [1.713, 2.516, 24.33], [5.821, 0.763, 23.907], [4.573, 4.265, 22.323], [1.011, 0.742, 18.696], [2.168, 0.432, 14.561], [7.292, 4.264, 22.515], [4.873, 7.801, 20.234], [5.82, 7.763, 23.901], [9.118, 9.54, 15.298], [5.82, 4.264, 23.908], [8.408, 2.515, 22.8], [8.656, 6.08, 20.63], [3.437, 6.059, 20.657], [2.043, 4.266, 22.517], [5.949, 5.999, 20.367], [8.848, 11.085, 18.656], [9.82, 7.765, 22.311], [7.292, 0.765, 22.513], [0.68, 5.823, 20.074], [5.128, 4.55, 15.307], [7.413, 2.539, 18.711], [0.568, 4.266, 23.906], [7.413, 9.53, 19.104], [3.156, 6.018, 22.8], [1.712, 6.019, 24.324], [9.824, 0.77, 22.316], [0.704, 2.688, 20.169], [4.57, 7.764, 22.316], [6.965, 2.512, 24.327], [4.9, 0.794, 20.21], [8.782, 7.795, 18.59], [3.287, 4.298, 18.732], [10.104, 0.794, 20.195], [8.677, 4.387, 18.671], [0.996, 7.82, 18.66], [0.684, 9.507, 20.466], [3.546, 0.696, 18.709], [0.568, 7.766, 23.898], [6.0, 9.546, 20.562], [2.039, 7.766, 22.506], [4.523, 9.514, 24.273], [8.406, 9.515, 22.792], [7.35, 6.028, 18.878], [8.668, 2.483, 20.565], [7.29, 7.765, 22.505], [1.714, 9.513, 24.323], [10.06, 7.744, 20.168], [9.772, 9.517, 24.268], [4.521, 6.019, 24.278], [2.523, 1.997, 16.71], [6.974, 6.205, 16.63], [7.899, 2.412, 16.827], [9.735, 2.334, 10.939], [4.66, 7.218, 14.728], [3.245, 10.868, 16.056], [6.202, 7.21, 12.497], [10.355, 7.676, 16.342], [5.088, 6.065, 16.302], [6.506, 8.919, 14.558], [1.33, 4.426, 16.035], [7.679, 10.414, 14.418], [7.719, 4.086, 15.075], [2.113, 9.604, 16.89], [10.194, 1.222, 16.443], [6.306, 0.696, 18.642], [6.257, 7.868, 18.69], [10.184, 5.158, 15.621], [1.807, 1.982, 12.685], [4.414, 9.041, 12.748], [6.136, 4.297, 18.524]]}, "run_times": ["melt and quench of 2 cells with the learned potential PET-MAD, 64 runs (164 atoms): 2,436 to 5,922 s each on 4 vCPUs (AMD EPYC, Intel Xeon).", "r²SCAN relaxation, 127 runs (164 atoms): 134 to 1,048 s each on 16 vCPUs (AMD EPYC, Intel Xeon).", "HSE06 single point, 4 runs (164 atoms): 400 to 877 s each on 16 vCPUs (AMD EPYC, Intel Xeon)."]}